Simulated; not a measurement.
{"formula": "C12H18N4O6U", "space_group": "P-1", "property": "relaxed structure and formation energy", "method": {"name": "r²SCAN+rVV10", "program": "dft", "known_error": "On molecular and organic crystals with hydrogen in our tests, none with a Hubbard U, it put 14 formation energies 0.1 eV per atom below their measured enthalpies, and made volumes 5% too small, on average. Its competing phases and elements may have used any of our builds. Put on one zero, their energies agreed within 0.13 meV per atom in nine of ten, but about one magnetic run in fifty ended in another state."}, "notes": ["The values with spin–orbit coupling rest on a further run, with no atom moved. All the others leave it out. With Pa to Cm we haven't tested the coupling's effect on the formation energy against measurement, and it can differ much between functionals and between programs.", "The hull is built from a list of measured and predicted phases of these elements, in the same method. Most of those were relaxed by a learned potential and then loosely by DFT, which in a few left the potential's cell as it was.", "In our tests the cohesive energies of Th to Cm missed by up to 1 eV per atom.", "The formation energy leaves out zero-point energy, which matters with so much hydrogen.", "The cohesive energy is relative to free atoms, and not to free molecules.", "An organic compound can lie far above the hull and still keep, since its bonds change only over high barriers.", "The groups are judged by their atoms' distances, and leave out bonds to metals.", "A label such as N1 counts that element's sites, in the structure's order.", "The formation energy is relative to N₂ molecules, H₂ molecules, α-U, graphite and O₂ molecules.", "Our list of phases has no other structure of this formula, so none was compared.", "Uranium has no stable isotope, so this crystal is radioactive.", "In a crystal of molecules, the gap in r²SCAN+rVV10 was typically 35 to 45% narrower than by G₀W₀ in our tests.", "With spin–orbit coupling a gap in r²SCAN+rVV10 is usually too narrow, so it needn't be nearer the real one than the gap without."], "values": {"formation_energy_eV_per_atom": -0.555, "energy_above_hull_meV_per_atom": 161, "cohesive_energy_eV_per_atom": 4.87, "band_gap_eV": 2.04, "gap_is_direct": true, "least_direct_gap_eV": 2.04, "density_g_per_cm3": 2.37, "volume_Å3_per_atom": 9.44, "magnetic_order": "none", "formation_energy_with_spin_orbit_eV_per_atom": -0.557, "band_gap_with_spin_orbit_eV": 1.89, "least_direct_gap_with_spin_orbit_eV": 1.89, "covalent_groups_of_non_metals_per_formula_unit": {"C4H6N2": 2, "C2H3O2": 2}, "dimensions_of_bonding": 0, "is_polar": false, "nearest_neighbours_Å": {"H–C": 1.08, "C–O": 1.26, "N–C": 1.32, "U–O": 1.79}, "neighbours": {"N1": "2 C at 1.32 and 1.37 Å (106° apart) and 1 U at 2.53 Å", "N2": "3 C (1 at 1.35, 1 at 1.37 and 1 at 1.45 Å)", "H1, H2, H3, H4, H5, H6, H7, H8 and H9": "1 C at 1.08 to 1.10 Å", "U": "6 O (2 at 1.79 and 4 at 2.49 Å, the nearest two 180° apart) and 2 N at 2.53 Å [distorted UO₆N₂ hexagonal bipyramid]", "C1": "2 O at 1.26 and 1.27 Å (119° apart) and 1 C at 1.49 Å", "C2 and C5": "1 H at 1.08 Å, 1 C at 1.37 Å and 1 N at 1.37 Å (C–C–N 106 to 109°)", "C3": "3 H at 1.09 Å and 1 N at 1.45 Å", "C4": "3 H (2 at 1.09 and 1 at 1.10 Å) and 1 C at 1.49 Å", "C6": "1 H at 1.08 Å and 2 N at 1.32 and 1.35 Å (N–C–N 111°)", "O1 and O3": "1 C at 1.26 to 1.27 Å and 1 U at 2.49 Å", "O2": "1 U at 1.79 Å"}, "lowest_mixture_of_other_formulas": [{"formula": "NH3·H2O", "space_group": "Pbca", "share_of_atoms": 0.512, "formation_energy_eV_per_atom": -0.675}, {"formula": "C", "share_of_atoms": 0.281}, {"formula": "NH4CH2O2N", "space_group": "Ibam", "share_of_atoms": 0.134, "formation_energy_eV_per_atom": -0.731, "structure_is_from": "the Materials Project"}, {"formula": "UO2", "space_group": "Cmce", "share_of_atoms": 0.073, "formation_energy_eV_per_atom": -3.712, "structure_is_from": "our own calculations"}], "energy_above_that_mixture_meV_per_atom": 161}, "measured": ["Measured at 173 K: a = 7.453 Å, b = 7.904 Å, c = 7.990 Å, α = 106.47°, β = 93.96° and γ = 113.02° (Journal of the American Chemical Society, 2007; COD 4108981). The relaxed volume is 4.8% smaller. In the measured cell, the relaxed fractional coordinates put every atom but H within 0.16 Å of its measured place, and every H within 0.24 Å. A measured place of H is often rough, above all where it was found with X-rays, which hardly see H and put it too near the atom that it is bonded to. One C atom's 2 nearest O in the measured crystal lie at a mean of 1.24 Å, and in the relaxed one the same atoms lie at a mean of 1.27 Å. Either the calculation or the measurement may be at fault, since published coordinates are often much less sure than the cell.", "Measured: volume 9.92 Å³/atom (173 K, diffraction)."], "structure": {"cell": {"a": 7.297, "b": 7.767, "c": 7.859, "alpha": 106.14, "beta": 92.77, "gamma": 113.14}, "sites": [["N", "2i", 0.2493, 0.1181, 0.2874], ["N", "2i", 0.4605, 0.7733, 0.5329], ["H", "2i", 0.0837, 0.1866, 0.4957], ["H", "2i", 0.1711, 0.5623, 0.4013], ["H", "2i", 0.198, 0.5976, 0.8318], ["H", "2i", 0.1837, 0.7596, 0.5929], ["H", "2i", 0.2316, 0.801, 0.385], ["H", "2i", 0.2844, 0.7046, 0.069], ["H", "2i", 0.4331, 0.6172, 0.9289], ["H", "2i", 0.4524, 0.3291, 0.7178], ["H", "2i", 0.5101, 0.0978, 0.184], ["U", "1a", 0, 0, 0], ["C", "2i", 0.1759, 0.39, 0.9688], ["C", "2i", 0.2261, 0.1908, 0.4614], ["C", "2i", 0.2482, 0.7205, 0.474], ["C", "2i", 0.2776, 0.5898, 0.9481], ["C", "2i", 0.4059, 0.2592, 0.5745], ["C", "2i", 0.4396, 0.1409, 0.2957], ["O", "2i", 0.0484, 0.2457, 0.8406], ["O", "2i", 0.1921, 0.9514, 0.8906], ["O", "2i", 0.2201, 0.3621, 0.114]], "relaxed_in": "r²SCAN+rVV10", "before_relaxation": {"source": "a measured one from the Crystallography Open Database", "space_group": "P-1", "cell": {"a": 7.453, "b": 7.904, "c": 7.99, "alpha": 106.47, "beta": 93.96, "gamma": 113.02}, "sites": [["N", "2i", 0.2538, 0.1243, 0.2843], ["N", "2i", 0.4593, 0.7673, 0.5338], ["H", "2i", 0.111, 0.19, 0.483], ["H", "2i", 0.189, 0.584, 0.409], ["H", "2i", 0.195, 0.575, 0.832], ["H", "2i", 0.201, 0.753, 0.57], ["H", "2i", 0.23, 0.774, 0.391], ["H", "2i", 0.269, 0.679, 0.049], ["H", "2i", 0.41, 0.609, 0.937], ["H", "2i", 0.454, 0.326, 0.691], ["H", "2i", 0.499, 0.113, 0.205], ["U", "1a", 0, 0, 0], ["C", "2i", 0.1731, 0.3734, 0.9602], ["C", "2i", 0.2338, 0.1973, 0.4563], ["C", "2i", 0.2506, 0.7174, 0.4716], ["C", "2i", 0.269, 0.5739, 0.9378], ["C", "2i", 0.4105, 0.2651, 0.5697], ["C", "2i", 0.4392, 0.1458, 0.2957], ["O", "2i", 0.0402, 0.2357, 0.8382], ["O", "2i", 0.1744, 0.9386, 0.8869], ["O", "2i", 0.2314, 0.354, 0.1001]]}}, "notes_on_the_results": {"notes": ["DFT reaches this structure both by itself and after a learned potential has taken the relaxation's first steps. No distortion of lower symmetry was looked for, except any that an order of spins or orbitals brings, so the crystal may be unstable against one.", "The strongest bonds, judged by their lengths, form separate UC₁₂O₆N₄H₁₈ groups, and the shortest contact between those is H–H at 2.27 Å. Between atoms other than H it is C–O at 3.25 Å.", "No moments survive from a start with parallel spins.", "The band gap is direct, at the zone-boundary point k = (0.5, −0.5, 0). The conduction bands are as low at the zone-boundary point k = (0.5, −0.5, 0.5), to within 0.01 eV. Here k is in the reciprocal axes of the conventional cell."]}, "run_times": {"relaxation_and_ground_state": ["The learned potential PET-OMat, first guess at the structure, which DFT may not use (41 atoms): 29 s on 4 vCPUs (AMD EPYC).", "r²SCAN+rVV10 single point, 3 runs (41 atoms): from 7 s (18 k-points) to 13 s (3×3×3 k-mesh, spin-polarised) on 16 vCPUs (AMD EPYC), summing to 31 s.", "r²SCAN+rVV10 relaxation, unconverged (41 atoms, 3×3×3 k-mesh, 30 steps): 5.9 min on 16 vCPUs (AMD EPYC).", "r²SCAN+rVV10 relaxation, 4 runs (41 atoms): from 25 s (36 k-points, 2 steps) to 77 s (18 k-points, 8 steps) on 16 vCPUs (AMD EPYC), summing to 3.7 min.", "r²SCAN+rVV10 single point with band energies, 2 runs (41 atoms, 36 k-points): 12 s (bands at 54 k-points) and 19 s (bands at 126 k-points) on 16 vCPUs (AMD EPYC).", "r²SCAN+rVV10+SOC single point with band energies, 2 runs (41 atoms, 18 k-points): 20 s (bands at 14 k-points) and 20 s (with a search for the band edges over many further k-points) on 16 vCPUs (AMD EPYC).", "Together these used 3.1 vCPU-hours."]}}